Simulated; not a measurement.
{"property": "hyperfine couplings of a paramagnetic defect, as ESR and ENDOR would see them", "host": "wurtzite GaN", "formula": "GaN", "defect": "F on a site of N next to Li on a site of Ga", "symbol": "F_N–Li_Ga", "charge": 1, "spin_S": "1/2", "method": "Every coupling is calculated by DFT, and not measured, in the plane-wave PAW program VASP 6.6.1 (a patched build), with the tensors as in Szász, Hornos, Marsman and Gali (Phys. Rev. B 88, 075202). Each is under its method's name: the screened hybrid HSE06; DD-PBE0, an unscreened hybrid with a share of 1/ε∞ = 0.184 of exact exchange (with ε∞ from r²SCAN in our DFT code); the meta-GGA r²SCAN; or the GGA PBEsol. With less exact exchange a trapped carrier tends to spread further. The cell has 156 sites, on r²SCAN's lattice from our DFT code, with the Γ point alone, a cutoff of 435 eV and the PAW files F, Ga_d_GW, Li_sv_GW and N. The starting structure and the spin came from an earlier search over sites, shapes and spins, in r²SCAN and HSE06 in our DFT code. HSE06 relaxed it at that spin, aiming at forces under 0.05 eV/Å. Each method was then made self-consistent at that one structure and spin, from HSE06's orbitals. To show the one k-point's error, which is probably smaller in the hybrids, PBEsol was also run on a 2×2×2 Monkhorst–Pack mesh. The contact term includes VASP's perturbative term for the core's polarisation at F and N, which VASP finds with a GGA's potential in every method. It leaves out the frozen core's polarisation at Ga. The calculation is scalar-relativistic, with no spin–orbit coupling, and so has no g shift and no orbital term. It has no vibrations either. Nuclear spins, moments and abundances are from EasySpin's table, after Stone (IAEA INDC(NDS)-0658 and 0650).", "lab_check": "For nuclei other than transition-metal guests' own, the method passed its check against 73 measured couplings of 45 centres: HSE06's median error in a coupling's size was 7%, with 65 within 30%. DD-PBE0's was 7%, r²SCAN's 10% and PBEsol's 19%. HSE06's median error in 16 measured quadrupole couplings' sizes was 8%, and 58 of 71 centres had the point group of their source's model. Signs weren't checked, and many of the measured values were read from abstracts or from others' tables. Another 8 measured centres have no finished calculation.", "known_error": "In tests in HSE06 on a few centres, the largest coupling of the atom with the most spin changed by up to 7% in a cell twice as large (5 centres, in SiC, AlN, Si₃N₄ and HfO₂), by up to 3% with a higher cutoff and finer grids (9 centres), and by under 1% when relaxed further (10). In the first two of those tests, weaker couplings changed by up to 11% and 6%. All of those were at the Γ point. For five more centres in smaller cells of InGaZnO₄, In₂O₃ and ZnO, three of them at a mean-value point, the higher cutoff and finer grids changed none by over 4%. In narrower gaps the spin reaches further, and the errors are larger: for Se⁺ in Si, in PBEsol, 512 sites on a mesh changed the nearest Si's coupling by about 20%, and a weaker one by over a factor of two. Each PAW file was tested on a few small radicals or free ions, against all-electron X2C in PySCF in the same functional, with the coupling's operator by our own code. Each isotope below has VASP's error in a for the worst test with s-like spin, and for the worst with pure p or d spin, whose a comes from polarisation alone, where there was such a test. Those errors are percentages of the all-electron HSE06 value, and a positive one lies on the side away from zero. With p or d spin, much of r²SCAN's and PBEsol's difference from HSE06 in a is this error in the core's treatment, so b and the atoms' spins compare the functionals more fairly. The field gradients weren't tested in that way. Quadrupole couplings of B, Zn, Ga, Ge and In may be somewhat off. Searching 61 defects again, with three times the random moves, found a lower state at 7 of their 183 stable charges (4%).", "definitions": "Couplings are for H = S·A·I, with the state's whole spin S, and include the sign of the isotope's magnetic moment. The isotropic part a is the contact term. The axial part b is half of the dipolar principal value of largest size, so an axial tensor has a + 2b along its axis and a − b across it. At g = 2, 28.0 MHz splits a line by 1 mT. Vzz is the electric field gradient's principal value of largest size, and η is |Vxx − Vyy|/|Vzz|. In the methods other than HSE06, b and Vzz are from the principal values whose axes lie nearest to HSE06's. An atom's spin is the net spin, in electrons, of all the space that is nearer to it than to any other atom, so a vacancy's is shared among its neighbours. The parts by angular momentum are those within its PAW sphere, which misses much of a diffuse orbital and can take in some of a neighbour's. Places are in Å from the defect's middle. They and the axes are in the Cartesian frame of the primitive cell below. A small v is a vacancy.", "notes": ["The quadrupole coupling of Li may be somewhat too large. "], "structure_in_HSE06": {"in_words": "One F lies on a 4-fold site of N, with 1 Li at 2.07 Å and 3 Ga at 2.13 to 2.26 Å. One Li lies on a 4-fold site of Ga, with 3 N at 1.92 to 2.37 Å and 1 F at 2.07 Å. Those two atoms are 2.07 Å apart.", "atoms_as_element_x_y_z_spin": ["F 0.00 1.01 -0.22 0.00", "Li 0.00 -1.01 0.22 0.03", "N 1.65 -1.87 -0.23 0.03", "N -1.65 -1.87 -0.23 0.03", "Ga -1.79 1.93 0.47 0.00", "Ga 1.79 1.93 0.47 0.00", "Ga 0.00 0.89 -2.48 0.00", "N 0.00 -0.94 2.59 0.77"]}, "spin_on_all_atoms_by_element": {"HSE06": {"F": 0.0, "Ga": -0.02, "Li": 0.03, "N": 0.99}, "DD-PBE0": {"F": 0.0, "Ga": -0.01, "Li": 0.02, "N": 0.99}, "r²SCAN": {"F": 0.0, "Ga": -0.03, "Li": 0.02, "N": 1.0}, "PBEsol": {"F": 0.0, "Ga": 0.0, "Li": 0.02, "N": 0.97}, "PBEsol on the mesh": {"F": 0.0, "Ga": 0.01, "Li": 0.02, "N": 0.97}}, "isotopes": {"⁷Li": {"I": "3/2", "γ/2π_MHz/T": 16.548, "Q_barn": -0.04, "natural_abundance_percent": 92.41, "tests_on_radicals": {"with s-like spin": {"all_electron_a_in_HSE06_MHz": 385, "VASP's_error_percent": {"HSE06": -5, "r²SCAN": -7, "PBEsol": -4}}}}, "¹⁹F": {"I": "1/2", "γ/2π_MHz/T": 40.078, "natural_abundance_percent": 100.0, "tests_on_radicals": {"with s-like spin": {"all_electron_a_in_HSE06_MHz": 999, "VASP's_error_percent": {"HSE06": -1, "r²SCAN": 7, "PBEsol": 0}}, "with pure p spin": {"all_electron_a_in_HSE06_MHz": 153, "VASP's_error_percent": {"HSE06": 32, "r²SCAN": 205, "PBEsol": 59}}, "VASP's_error_in_b_in_HSE06_percent": 1}}, "⁶⁹Ga": {"I": "3/2", "γ/2π_MHz/T": 10.248, "Q_barn": 0.171, "natural_abundance_percent": 60.108, "tests_on_radicals": {"with s-like spin": {"all_electron_a_in_HSE06_MHz": 1783, "VASP's_error_percent": {"HSE06": -1, "r²SCAN": -3, "PBEsol": 0}}, "with pure p spin": {"all_electron_a_in_HSE06_MHz": -310, "VASP's_error_percent": {"HSE06": 22, "r²SCAN": 31, "PBEsol": 5}}, "VASP's_error_in_b_in_HSE06_percent": -2}}, "¹⁴N": {"I": "1", "γ/2π_MHz/T": 3.078, "Q_barn": 0.02044, "natural_abundance_percent": 99.632, "tests_on_radicals": {"with s-like spin": {"all_electron_a_in_HSE06_MHz": 127, "VASP's_error_percent": {"HSE06": 2, "r²SCAN": 13, "PBEsol": 5}}, "with pure p spin": {"all_electron_a_in_HSE06_MHz": 26.2, "VASP's_error_percent": {"HSE06": 6, "r²SCAN": 67, "PBEsol": 22}}, "VASP's_error_in_b_in_HSE06_percent": 3}}}, "about_the_shells": "No symmetry was imposed on the runs. The approximate point group has those of the crystal's operations that keep the nearby atoms within 0.07 Å (0.2 Å in a flexible network, if its bonds match), and the main spins and their couplings within 15%, in HSE06 or on a mesh if one was run. Spins and tensors are averaged over it, since the supercell and its k-point often have less symmetry than the defect. Where they split like nuclei by more than that, the group found is too low. A shell is the nuclei of one element that lie about as far from the defect's middle and whose principal values match within about 5% of the largest, by symmetry or by chance. Its values are their mean, and its place, neighbours and axis are those of one of them. Only the defect's own atoms, those with the most spin and the most strongly coupled are given, and none that lies nearly as close to the defect's image in the next cell. The values are for one frozen structure, whose spin can be gathered on fewer atoms than ESR finds. A real centre that hops or tunnels between like distortions shows their average, and one on another of the host's sites may differ.", "approximate_point_group": "Cs", "shells": [{"nucleus": "⁷Li", "count": 1, "role": "the defect's own", "place_Å": "0.00 -1.01 0.22", "from_the_nearest_atom_with_the_most_spin_Å": 2.37, "neighbours": "3 N at 1.92 to 2.37 Å and 1 F at 2.07 Å", "spin_on_each_atom": {"HSE06": 0.026, "DD-PBE0": 0.024, "r²SCAN": 0.021, "PBEsol": 0.02, "PBEsol on the mesh": 0.022}, "spin_in_its_sphere_in_HSE06": {"s": -0.001, "p": 0.002}, "isotropic_a_MHz": {"HSE06": -6.76, "DD-PBE0": -7.79, "PBEsol": -5.15, "PBEsol on the mesh": -5.72}, "axial_b_MHz": {"HSE06": 2.84, "DD-PBE0": 2.67, "r²SCAN": 2.37, "PBEsol": 1.67, "PBEsol on the mesh": 1.8}, "principal_values_in_HSE06_MHz": [-9.78, -9.43, -1.08], "axis_of_b_in_HSE06": "0.00 0.09 1.00", "quadrupole_coupling_eQVzz/h_MHz": {"HSE06": 0.41, "DD-PBE0": 0.4, "r²SCAN": 0.4, "PBEsol": 0.35, "PBEsol on the mesh": 0.35}, "η_in_HSE06": 0.46}, {"nucleus": "¹⁹F", "count": 1, "role": "the defect's own", "place_Å": "0.00 1.01 -0.22", "from_the_nearest_atom_with_the_most_spin_Å": 3.42, "neighbours": "1 Li at 2.07 Å and 3 Ga at 2.13 to 2.26 Å", "spin_on_each_atom": {"HSE06": 0.001, "DD-PBE0": 0.001, "r²SCAN": 0.001, "PBEsol": 0.001, "PBEsol on the mesh": 0.001}, "spin_in_its_sphere_in_HSE06": {"p": 0.001}, "isotropic_a_MHz": {"HSE06": -2.92, "DD-PBE0": -3.72, "r²SCAN": -3.72, "PBEsol": -3.99, "PBEsol on the mesh": -5.0}, "core's_part_of_a_in_HSE06_MHz": -1.61, "axial_b_MHz": {"HSE06": 3.63, "DD-PBE0": 3.56, "r²SCAN": 3.46, "PBEsol": 3.36, "PBEsol on the mesh": 2.59}, "principal_values_in_HSE06_MHz": [-6.73, -6.36, 4.33], "axis_of_b_in_HSE06": "0.00 -0.48 0.88"}, {"nucleus": "⁶⁹Ga", "count": 1, "place_Å": "0.00 0.95 3.02", "from_the_nearest_atom_with_the_most_spin_Å": 1.94, "neighbours": "4 N at 1.93 to 1.94 Å", "spin_on_each_atom": {"HSE06": -0.004, "DD-PBE0": -0.003, "r²SCAN": -0.005, "PBEsol": 0.001, "PBEsol on the mesh": 0.001}, "spin_in_its_sphere_in_HSE06": {"s": -0.006, "p": -0.009, "d": 0.01}, "isotropic_a_MHz": {"HSE06": -106, "DD-PBE0": -101, "r²SCAN": -104, "PBEsol": -69.9, "PBEsol on the mesh": -72.7}, "axial_b_MHz": {"HSE06": 1.34, "DD-PBE0": 1.62, "r²SCAN": 1.43, "PBEsol": 2.02, "PBEsol on the mesh": 2.02}, "principal_values_in_HSE06_MHz": [-108, -106, -103], "quadrupole_coupling_eQVzz/h_MHz": {"HSE06": 8.37, "DD-PBE0": 7.81, "r²SCAN": 6.84, "PBEsol": 4.92, "PBEsol on the mesh": 5.35}, "η_in_HSE06": 0.56}, {"nucleus": "¹⁴N", "count": 1, "role": "the one with the most spin in HSE06", "place_Å": "0.00 -0.94 2.59", "neighbours": "3 Ga at 1.94 to 1.95 Å and 1 Li at 2.37 Å", "spin_on_each_atom": {"HSE06": 0.772, "DD-PBE0": 0.73, "r²SCAN": 0.672, "PBEsol": 0.486, "PBEsol on the mesh": 0.522}, "spin_in_its_sphere_in_HSE06": {"s": 0.02, "p": 0.508}, "isotropic_a_MHz": {"HSE06": 27.5, "DD-PBE0": 24.5, "r²SCAN": 46.2, "PBEsol": 14.8, "PBEsol on the mesh": 15.9}, "core's_part_of_a_in_HSE06_MHz": -36.2, "axial_b_MHz": {"HSE06": 35.8, "DD-PBE0": 34.1, "r²SCAN": 31.9, "PBEsol": 22.3, "PBEsol on the mesh": 24.0}, "principal_values_in_HSE06_MHz": [99.1, -8.3, -8.29], "axis_of_b_in_HSE06": "0.00 0.03 1.00", "quadrupole_coupling_eQVzz/h_MHz": {"HSE06": 4.38, "DD-PBE0": 4.03, "r²SCAN": 3.48, "PBEsol": 1.81, "PBEsol on the mesh": 2.12}, "η_in_HSE06": 0.04}, {"nucleus": "⁶⁹Ga", "count": 2, "place_Å": "1.65 -1.89 3.00", "from_the_nearest_atom_with_the_most_spin_Å": 1.95, "neighbours": "4 N at 1.92 to 1.96 Å", "spin_on_each_atom": {"HSE06": -0.006, "DD-PBE0": -0.006, "r²SCAN": -0.007, "PBEsol": -0.002, "PBEsol on the mesh": -0.002}, "spin_in_its_sphere_in_HSE06": {"s": -0.005, "p": -0.011, "d": 0.008}, "isotropic_a_MHz": {"HSE06": -92.9, "DD-PBE0": -88.4, "r²SCAN": -90.5, "PBEsol": -63.9, "PBEsol on the mesh": -65.9}, "axial_b_MHz": {"HSE06": 0.63, "DD-PBE0": 1.01, "r²SCAN": 1.32, "PBEsol": 2.02, "PBEsol on the mesh": 1.97}, "principal_values_in_HSE06_MHz": [-93.7, -93.4, -91.7], "axis_of_b_in_HSE06": "0.41 -0.25 0.87", "quadrupole_coupling_eQVzz/h_MHz": {"HSE06": 16.0, "DD-PBE0": 15.5, "r²SCAN": 14.6, "PBEsol": 13.1, "PBEsol on the mesh": 13.4}, "η_in_HSE06": 0.39}, {"nucleus": "⁶⁹Ga", "count": 2, "place_Å": "1.60 1.83 5.60", "from_the_nearest_atom_with_the_most_spin_Å": 4.39, "neighbours": "4 N at 1.94 to 1.95 Å", "spin_on_each_atom": {"HSE06": 0.001, "DD-PBE0": 0.001, "r²SCAN": 0.001, "PBEsol": 0.001, "PBEsol on the mesh": 0.001}, "spin_in_its_sphere_in_HSE06": {"d": 0.001}, "isotropic_a_MHz": {"r²SCAN": -11.9, "PBEsol": -9.9, "PBEsol on the mesh": -7.31}, "axial_b_MHz": {"HSE06": 0.91, "DD-PBE0": 0.99, "r²SCAN": 0.99, "PBEsol": 1.06, "PBEsol on the mesh": 1.07}, "principal_values_in_HSE06_MHz": [-9.09, -8.75, -6.21], "axis_of_b_in_HSE06": "0.88 0.39 0.27", "quadrupole_coupling_eQVzz/h_MHz": {"HSE06": 2.86, "DD-PBE0": 2.82, "r²SCAN": 2.6, "PBEsol": 2.04, "PBEsol on the mesh": 2.09}, "η_in_HSE06": 0.15}, {"nucleus": "¹⁴N", "count": 1, "place_Å": "0.00 0.91 4.96", "from_the_nearest_atom_with_the_most_spin_Å": 3.0, "neighbours": "4 Ga at 1.94 to 1.95 Å", "spin_on_each_atom": {"HSE06": 0.048, "DD-PBE0": 0.052, "r²SCAN": 0.055, "PBEsol": 0.053, "PBEsol on the mesh": 0.052}, "spin_in_its_sphere_in_HSE06": {"s": 0.002, "p": 0.037}, "isotropic_a_MHz": {"HSE06": 3.52, "DD-PBE0": 3.01, "r²SCAN": 4.17, "PBEsol": 2.1, "PBEsol on the mesh": 2.38}, "core's_part_of_a_in_HSE06_MHz": -2.69, "axial_b_MHz": {"HSE06": 2.77, "DD-PBE0": 2.92, "r²SCAN": 3.08, "PBEsol": 2.85, "PBEsol on the mesh": 2.74}, "principal_values_in_HSE06_MHz": [9.07, 0.77, 0.73], "axis_of_b_in_HSE06": "0.00 0.48 0.88", "quadrupole_coupling_eQVzz/h_MHz": {"HSE06": 0.42, "DD-PBE0": 0.44, "r²SCAN": 0.43, "PBEsol": 0.36, "PBEsol on the mesh": 0.36}, "η_in_HSE06": 0.09}, {"nucleus": "¹⁴N", "count": 2, "place_Å": "1.59 -1.85 4.96", "from_the_nearest_atom_with_the_most_spin_Å": 3.0, "neighbours": "4 Ga at 1.95 to 1.96 Å", "spin_on_each_atom": {"HSE06": 0.045, "DD-PBE0": 0.048, "r²SCAN": 0.05, "PBEsol": 0.05, "PBEsol on the mesh": 0.051}, "spin_in_its_sphere_in_HSE06": {"s": 0.002, "p": 0.034}, "isotropic_a_MHz": {"HSE06": 3.75, "DD-PBE0": 3.34, "r²SCAN": 4.41, "PBEsol": 2.56, "PBEsol on the mesh": 2.74}, "core's_part_of_a_in_HSE06_MHz": -2.47, "axial_b_MHz": {"HSE06": 2.57, "DD-PBE0": 2.72, "r²SCAN": 2.83, "PBEsol": 2.65, "PBEsol on the mesh": 2.68}, "principal_values_in_HSE06_MHz": [8.9, 1.2, 1.16], "axis_of_b_in_HSE06": "0.39 -0.21 0.90", "quadrupole_coupling_eQVzz/h_MHz": {"HSE06": 0.27, "DD-PBE0": 0.29, "r²SCAN": 0.29, "PBEsol": 0.29, "PBEsol on the mesh": 0.27}, "η_in_HSE06": 0.25}], "agreement_between_methods": {"about": "Each is against HSE06. The overlap is 1 − Σ|s − s′|/Σ(|s| + |s′|) over all atoms, and is 1 where their spins are the same. The counts and the mean are over the shells above that have a principal value of 5 MHz or more in HSE06, and the mean is of the changes' sizes, in the principal value whose axis lies nearest to that of HSE06's largest.", "DD-PBE0": {"overlap_of_the_atoms'_spins": 0.96, "shells_with_the_same_sign_of_a": "8 of 8", "same_strongest_shell": true, "mean_change_in_the_largest_principal_value_percent": 6}, "r²SCAN": {"overlap_of_the_atoms'_spins": 0.9, "shells_with_the_same_sign_of_a": "7 of 7", "same_strongest_shell": false, "mean_change_in_the_largest_principal_value_percent": 14}, "PBEsol": {"overlap_of_the_atoms'_spins": 0.72, "shells_with_the_same_sign_of_a": "8 of 8", "same_strongest_shell": true, "mean_change_in_the_largest_principal_value_percent": 24}}, "host_crystal": {"space_group": "P6_3mc", "primitive_cell_Å": ["3.1839 0.0000 0.0000", "-1.5920 2.7574 0.0000", "0.0000 0.0000 5.1846"], "supercell_matrix": [[3, -1, 1], [-2, -3, 2], [1, -2, -2]], "nearest_image_Å": 12.6}, "run_times": ["a rough start in PBEsol or PBEsol+U, an HSE06 relaxation, and the couplings in HSE06 and then in the three other methods, and in PBEsol on a mesh, in VASP (156 atoms): 10,443 s on 32 vCPUs (AMD EPYC)."]}